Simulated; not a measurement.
{"formula": "Ga2GeTe", "space_group": "I-42d", "property": "surface energy and band edges", "of": {"face": "(1 0 1)", "terminations": ["Ga, with Ge at 0.43 Å beneath it as cut", "Te, with Ga at 0.66 Å beneath it as cut"]}, "method": {"name": "r²SCAN+rVV10 on a slab", "program": "dft"}, "notes": ["The cut breaks 7.6 Ga–Te (2.73 Å) and 2.5 Ga–Ge (2.43 Å) bonds per nm², for the two new faces together.", "The slab's two sides differ, so its energy and stress are their means, and any pair of numbers is in the order of the terminations.", "The slab is bare and stoichiometric. A learned potential (PET-OMat) chose its cut.", "The values leave out spin–orbit coupling.", "The remaining notes are on the crystal's structure and ground state.", "Without spin–orbit coupling, a narrow gap in r²SCAN+rVV10 of a compound of Sb, Te, Hg or Tl can be too wide as well as too narrow.", "With spin–orbit coupling a gap in r²SCAN+rVV10 is usually too narrow, so it needn't be nearer the real one than the gap without."], "caution": "Some of these results are doubtful; see the notes after them.", "structure": {"cell": {"a": 5.934, "c": 11.879}, "sites": [["Ga", "8d", 0.2056, 0.25, 0.125], ["Ge", "4a", 0, 0, 0], ["Te", "4b", 0, 0, 0.5]], "relaxed_in": "r²SCAN+rVV10", "starting_structure": "a calculated one from the Alexandria database", "slab": {"atoms": 32, "thickness_A": 21.2, "surface_cell": {"a": 5.93, "b": 7.27, "gamma": 114.1}}}, "values": {"mean_surface_energy_J_per_m2": null, "ionisation_energy_eV": null, "electron_affinity_eV": null}, "ground_state": {"method": "r²SCAN+rVV10", "program": "dft", "energy_above_hull_meV_per_atom": 0, "magnetic_order": "none"}, "notes_on_the_results": {"notes": ["As cut, the slab has an electric field inside, from a polar cut or from charge that passes between its sides, and it wasn't relaxed. Another termination of this face needn't have one. Such a field tilts a slab's levels, and makes its energy depend on its thickness. So its figures are unreliable, and none is given as a value."], "on_the_method": {"known_error": "None applies, since it gives no value."}}, "run_times": {"this_property": ["The learned potential PET-OMat, first guess at the structure, which DFT may not use (8 atoms): 7 s on 4 vCPUs (AMD EPYC).", "The learned potential PET-OMat, screening and relaxations of candidate slabs, 3 runs (at most 128 atoms): from 66 s (1 face) to 3.3 min (13 faces) on 16 vCPUs, summing to 6.4 min.", "r²SCAN+rVV10 relaxation in a fixed cell (24 atoms, 16 k-points, cell with vacuum, 5 steps): 3.3 min on 4 vCPUs (Intel Xeon Platinum 8259CL).", "r²SCAN+rVV10 relaxation in a fixed cell, 8 runs (cell with vacuum): from 39 s (24 atoms, 16 k-points, 4 steps) to 4.3 min (64 atoms, 20 k-points, 6 steps) on 16 vCPUs (AMD EPYC), summing to 15 min.", "r²SCAN+rVV10 single point, 8 runs: from 12 s (8 atoms, 144 k-points) to 2.9 min (8 atoms, 1,040 k-points) on 4 vCPUs, summing to 6.7 min.", "r²SCAN+rVV10 single point, 19 runs: from 15 s (16 atoms, 96 k-points) to 7.7 min (64 atoms, 40 k-points, cell with vacuum) on 16 vCPUs, summing to 31 min.", "r²SCAN+rVV10 single point with band energies, 3 runs (cell with vacuum): from 59 s (32 atoms, 25 k-points, bands at 28 k-points) to 2.7 min (64 atoms, 15 k-points, bands at 18 k-points) on 16 vCPUs (AMD EPYC), summing to 5.2 min.", "r²SCAN+rVV10 single point with band energies, 2 runs (8 atoms, bands at 1 k-point): 9 s (75 k-points) and 11 s (5×5×5 k-mesh) on 4 vCPUs (AMD EPYC).", "HSE06 single point with band energies (8 atoms, 75 k-points, bands at 3 k-points): 60 s on 16 vCPUs (Intel Xeon).", "HSE06 single point, 2 runs (24 atoms, 9 k-points, cell with vacuum): 6.3 min each on 16 vCPUs (AMD EPYC).", "HSE06 single point, 2 runs (48 atoms, 6 k-points, cell with vacuum): 36 to 42 min each on 32 vCPUs (AMD EPYC).", "Together these used 61 vCPU-hours.", "These runs were for 6 cuts of its faces together."]}}